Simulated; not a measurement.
{"formula": "SrWO4", "space_group": "I4_1/a", "property": "a first look at the phonon spectrum and its stability", "method": {"name": "harmonic phonons in a learned potential, starting from the crystal as relaxed in r²SCAN", "program": "the learned potential PET-OMat", "settings": {"potential": "PET-OMat"}, "run_in": "PET-OMat", "by_quantity": ["standard entropy: PET-OMat, harmonic, on a structure that the potential relaxed and DFT didn't, at 298 K", "heat capacity: PET-OMat, harmonic, at constant volume, on a structure that the potential relaxed and DFT didn't, at 298 K", "highest phonon at Γ without LO–TO splitting: PET-OMat, harmonic, on a structure that the potential relaxed and DFT didn't"], "in_general": "The potential, and not DFT, relaxes the crystal. Force constants come from moving each atom in a supercell. A potential has no electric fields or spins, so the LO–TO splitting is missing. In PET-MAD, 14 of 217 non-magnetic crystals known at room temperature have imaginary modes, and nine in ten of the stable ones' entropies lie within 8% of measured ones (CRC Handbook; Robie and Hemingway, 1995). The potential gives the forces, and no DFT is run. Our own scripts relax the crystal, and find the force constants and frequencies at the calculated wavevectors. phonopy interpolates, and the scripts sum over its modes."}, "notes": ["Dispersion: every mode's frequency in cm⁻¹ along three lines from Γ, in the reciprocal axes of the conventional cell, up to the wave that doubles the primitive cell. A point with * is interpolated."], "values": {"has_no_imaginary_phonon_by_a_learned_potential": true, "lowest_optical_phonon_at_Γ_(negative_if_imaginary)_by_a_learned_potential_in_cm⁻¹": 66, "highest_phonon_at_Γ_without_the_LO_shift_by_a_learned_potential_in_cm⁻¹": 861, "lowest_phonon_among_the_waves_that_double_the_cell_(negative_if_imaginary)_by_a_learned_potential_in_cm⁻¹": 45, "most_imaginary_phonon_(negative_or_0_if_there_is_none)_by_a_learned_potential_in_cm⁻¹": 0, "top_of_the_phonon_spectrum_by_a_learned_potential_in_cm⁻¹": 874, "mean_phonon_frequency_by_a_learned_potential_in_cm⁻¹": 333, "ratio_of_the_lowest_phonon_gap's_upper_edge_to_its_lower_(1_if_there_is_no_gap)_by_a_learned_potential": 1.96, "zero-point_energy_by_a_learned_potential_in_meV_per_atom": 62.0, "vibrational_entropy_at_298_K_by_a_learned_potential_in_J/(K·mol_of_atoms)": 25.0, "harmonic_heat_capacity_at_298_K_by_a_learned_potential_in_J/(K·mol_of_atoms)": 19.5}, "structure": {"origin_choice": 2, "cell": {"a": 5.431, "c": 11.93}, "sites": [["Sr", "4a", 0, 0.25, 0.125], ["W", "4b", 0, 0.25, 0.625], ["O", "16f", 0.1411, 0.015, 0.7076]], "relaxed_in": "r²SCAN", "starting_structure": "a calculated one from the Materials Project"}, "notes_on_the_results": {"notes": ["Harmonic phonons in the learned potential PET-OMat, which learned PBE, from moving each atom in a supercell at least 11 Å across. The potential itself relaxed the crystal, to 15.32 Å³ per atom, and every value here is for that structure, which DFT didn't relax. The potential has no electric fields, so a polar insulator's LO–TO splitting is missing, and the top of its spectrum may be too low. PET-OMat learned the oxides and fluorides of W with a Hubbard U.", "Stability: no mode is imaginary at the wavevectors that were calculated, and the interpolation finds none between them, though it can miss a weak instability to a uniform strain.", "At Γ the optical modes are at 66, 95 (×2), 124 (×2), 124 (×2), 126, 137 (×2), 150, 182, 220, 223, 227 (×2), 279 (×2), 306, 307, 353, 353 (×2), 383, 384, 756, 763 (×2), 765 (×2), 794, 861 and 861 cm⁻¹. The whole spectrum's top is 874 cm⁻¹.", "On the zone's boundary, where a wave doubles the cell, the lowest mode at each point is 45 cm⁻¹ at q = (1/2, 0, 1/2), 47 cm⁻¹ at q = (0, 0, 1) and 59 cm⁻¹ at q = (1/2, 1/2, 0). The softest has 66% of its kinetic energy on W, 18% on O and 16% on Sr. O moves furthest. Here q is in the reciprocal axes of the conventional cell.", "Branches, with each element's share of their kinetic energy: 28 from 0 to 384 cm⁻¹ (60% O, 21% Sr, 19% W); 6 from 752 to 851 cm⁻¹ (89% O, 11% W); 2 from 859 to 874 cm⁻¹ (99% O). The widest gap between them spans 368 cm⁻¹. The lowest gap runs from 384 to 752 cm⁻¹, and the frequency of its upper edge is 1.96 times that of its lower edge.", "The mean frequency is 333 cm⁻¹. By element it is 126 for Sr, 177 for W and 424 for O. At 298 K the root-mean-square displacement along one axis, averaged over all directions, is 0.097 Å for Sr, 0.096 Å for W and 0.117 Å for O.", "The zero-point energy is 62.0 meV per atom, and the vibrational free energy, with it, is 23 meV per atom at 298 K, −81 at 600 K and −274 at 1000 K. At 298 K the entropy is 25.0 and the heat capacity at constant volume 19.5 J/(K·mol of atoms), which is 78% of 3R. These leave out anharmonicity, thermal expansion and any part of the electrons or spins.", "Along (ζ, 0, 0), ζ = 0: 0 (×3), 66, 95 (×2), 124 (×2), 124 (×2), 126, 137 (×2), 150, 182, 220, 223, 227 (×2), 279 (×2), 306, 307, 353, 353 (×2), 383, 384, 756, 763 (×2), 765 (×2), 794, 861, 861; ζ = 1/2*: 44, 55, 77, 85, 91, 98, 98, 108, 130, 131, 136, 141, 173, 174, 177, 188, 199, 215, 277, 284, 291, 325, 326, 344, 352, 361, 364, 373, 755, 759, 764, 773, 789, 847, 865, 866; ζ = 1: 47 (×2), 69 (×2), 71 (×2), 110 (×2), 138 (×2), 140 (×2), 155 (×2), 180 (×2), 186 (×2), 300 (×2), 312 (×2), 330 (×2), 354 (×2), 379 (×2), 755 (×2), 775 (×2), 824 (×2), 867 (×2).", "Along (ζ, ζ, 0), ζ = 0: as above; ζ = 1/4*: 33, 38, 64, 83, 90, 94, 100, 119, 122, 123, 141, 146, 157, 175, 190, 193, 206, 232, 250, 277, 282, 316, 336 (×2), 348, 356, 369, 383, 761, 762, 770, 771, 782, 806, 865, 866; ζ = 1/2: 59 (×2), 79 (×2), 88 (×2), 104 (×2), 126 (×2), 147 (×2), 169 (×2), 178 (×2), 217 (×2), 274 (×2), 307 (×2), 345 (×2), 348 (×2), 368 (×2), 761 (×2), 774 (×2), 808 (×2), 867 (×2).", "Along (0, 0, ζ), ζ = 0: as above; ζ = 1/2*: 27 (×2), 56, 66, 84 (×2), 115 (×2), 127, 134 (×2), 144 (×2), 148, 174, 205 (×2), 209, 264, 291 (×2), 316, 317, 344, 354 (×2), 381, 383, 757 (×2), 772 (×2), 790, 806, 859, 872; ζ = 1: 47 (×2), 69 (×2), 71 (×2), 110 (×2), 138 (×2), 140 (×2), 155 (×2), 180 (×2), 186 (×2), 300 (×2), 312 (×2), 330 (×2), 354 (×2), 379 (×2), 755 (×2), 775 (×2), 824 (×2), 867 (×2)."]}, "run_times": {"this_calculation": ["The learned potential PET-OMat, relaxation, and finite-displacement phonons in a supercell (96 atoms, 72 displacements): 22 s on 4 vCPUs (AMD EPYC).", "phonopy, phonon spectrum and thermal properties from given force constants (12 atoms): 2 s on 4 vCPUs (AMD EPYC).", "phonopy, phonon dispersion from given force constants (12 atoms): 2 s on 4 vCPUs (AMD EPYC).", "Together these used 1.7 vCPU-minutes."]}}